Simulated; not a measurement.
{"formula": "Sr2GaTaO6", "space_group": "I4/m", "property": "point defect", "of": {"defect": "Ta on Ga's site"}, "method": {"name": "HSE06 supercell at one k-point, with the atoms held where r²SCAN left them after a search in PBEsol, and corrected for its size", "program": "VASP 6.6.1, with our DFT code for the band gap and the permittivities, and pydefect 0.10.1 for the correction", "known_error": "This sort of defect wasn't checked systematically, but donors' levels deeper than 0.1 eV were 0.3 eV from measured ones on average, and anion vacancies' 0.5 eV."}, "notes": ["Charges from +2 to −4 were calculated, in a supercell of 60 atoms whose images lie 9.6 Å apart. There, at one mean-value k-point, away from Γ, VASP relaxed 24 defect structures with PBEsol, and then, with r²SCAN, the best at each charge that the defect held. A relaxation stops, often at its first step in the second functional, once it is predicted to gain under 4 meV more in the first or 8 meV in the second, and that gain is counted. One that runs out of steps may have up to 50 meV left. The size correction (after Kumagai and Oba) uses a static permittivity of 25 to 27 by axis.", "Each charge's spin was chosen at a k-point that splits degenerate levels, and in PBEsol unless another came close there, so a higher one may be the true one. Only the nearest neighbours are listed, so longer bonds may be left out.", "The remaining notes are on the crystal's structure and ground state.", "In a wide-gap oxide of Ti, V, Nb, Ta, Mo or W, the gap in r²SCAN is typically 0 to 15% below the measured edge of absorption, by our tests.", "With spin–orbit coupling a gap in r²SCAN is usually too narrow, so it needn't be nearer the real one than the gap without."], "caution": "Some of these results are doubtful; see the notes after them.", "values": {"host_band_gap_eV": 5.66, "stable_charges": null, "transition_levels": [{"charges": "+2/+1", "above_valence_band_eV": 4.6, "below_conduction_band_eV": 1.06}, {"charges": "+1/0", "above_valence_band_eV": 4.83, "below_conduction_band_eV": 0.83}, {"charges": "0/-1", "above_valence_band_eV": 5.04, "below_conduction_band_eV": 0.63}, {"charges": "-1/-2", "above_valence_band_eV": null, "below_conduction_band_eV": null}, {"charges": "-2/-3", "above_valence_band_eV": null, "below_conduction_band_eV": null}]}, "structure": {"cell": {"a": 5.561, "c": 7.927}, "sites": [["Sr", "4d", 0, 0.5, 0.25], ["Ga", "2a", 0, 0, 0], ["Ta", "2b", 0, 0, 0.5], ["O", "4e", 0, 0, 0.2503], ["O", "8h", 0.2222, 0.2777, 0]], "relaxed_in": "r²SCAN", "starting_structure": "a measured one from the Crystallography Open Database"}, "ground_state": {"method": "r²SCAN", "program": "our DFT code", "energy_above_hull_meV_per_atom": 0, "magnetic_order": "none"}, "notes_on_the_results": {"notes": ["VASP then ran HSE06 on seven of the defect's structures and on the perfect cell, with the atoms held. Those are the states that were stable in r²SCAN or might become so, with any other spin that lay lowest in PBEsol but that neither of the two could hold, and the hybrid hasn't tested any other charge. The valence-band top is the perfect cell's highest level, moved by r²SCAN's step from its k-point to the true top, and the gap of 5.7 eV is HSE06's by our DFT code. These values leave out spin–orbit coupling, which narrows the ground state's gap by 0.11 eV.", "The study in r²SCAN has these doubts. At a charge of −2, but for the move of the conduction-band bottom to HSE06's, electrons are bound hardly more deeply than in the perfect crystal, if at all, and may lie on the host. So that charge isn't counted. Whether a charge more negative than −1 is stable isn't known, since that turns on an energy that this method can't give. The hybrid ran only on its structures, so a level beside a charge of −2 isn't settled here either.", "As the Fermi level rises through the gap, the defect's charge seems to go from +2 to +1, then 0, then −1, then −2, then −3. (+2/+1) lies 4.60 eV above the valence-band top and 1.06 eV below the conduction-band bottom. (+1/0) lies 4.83 eV above the valence-band top and 0.83 eV below the conduction-band bottom. (0/−1) lies 5.04 eV above the valence-band top and 0.63 eV below the conduction-band bottom. (−1/−2) isn't settled, and came out 5.52 eV above the valence-band top and 0.14 eV below the conduction-band bottom. (−2/−3) isn't settled, and came out 5.60 eV above the valence-band top and 0.06 eV below the conduction-band bottom.", "Counting from the valence-band top, the study from r²SCAN's energies, in the same gap, has (+2/+1) at 4.60 eV; (+1/0) at 4.74 eV; (0/−1) at 4.91 eV; (−1/−2) at 5.35 eV; (−2/−3) at 5.44 eV; (−3/−4) at 5.62 eV. Not all of that study's levels are settled.", "At a charge of +2, it has 6 O at 1.97 Å, where Ga had 6 O at 1.98 Å. At a charge of +1, with one unpaired electron and 60% of the atoms' spin on one Ta, it has 6 O at 1.98 to 2.01 Å, where Ga had 6 O at 1.98 Å. At a charge of 0, with two unpaired electrons and 50% of the atoms' spin on one Ta, it has 6 O at 2.02 Å, where Ga had 6 O at 1.98 Å. At a charge of −1, with three unpaired electrons and 43% of the atoms' spin on one Ta, it has 6 O at 2.03 Å, where Ga had 6 O at 1.98 Å. At a charge of −2, with two unpaired electrons and 45% of the atoms' spin on one Ta, it has 6 O at 2.03 Å, where Ga had 6 O at 1.98 Å.", "Where Ta has a partly filled d or f shell, its levels are less sure, since its structures and spins come from semilocal functionals, and a hybrid too can misplace such a shell. That near the conduction-band bottom, and at so high a charge, (−1/−2) and (−2/−3) may not lie in the gap at all, given the error of the correction for the cell's size.", "The charges +1 and 0 are stable by 0.12 eV at most, which is within this method's error, so they may not all be stable. In such a compound of Ta, HSE06's gap may be too wide as well as too narrow, and the levels' depths err with it."]}, "run_times": {"this_property": ["Our DFT code, HSE06 single point with band energies (10 atoms, 4×4×4 k-mesh, bands at 3 k-points): 24 s on 16 vCPUs (AMD EPYC).", "Our DFT code, r²SCAN single point with band energies (10 atoms, 6×6×6 k-mesh, bands at 4 k-points): 11 s on 4 vCPUs (AMD EPYC).", "Our DFT code, r²SCAN DFPT Γ-point phonons, permittivity and Born charges with their ground state (10 atoms, 4×4×4 k-mesh, further k-points of its own for the field's response): 21 s on 16 vCPUs (Intel Xeon).", "pydefect, finite-size charge corrections, 31 runs: 2 to 3 s each on 4 vCPUs, summing to 71 s.", "Its runs, timed or not, include those on the perfect crystal, and the semilocal search for the defect's structures."]}}